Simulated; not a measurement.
{"formula": "Ac3PaP2N8", "space_group": "P-3m1", "property": "effective masses", "method": {"name": "r²SCAN without spin–orbit coupling or phonons, as the bare bands' conductivity masses, averaged over each edge's carriers at 300 K", "program": "The DFT code and BoltzTraP2 26.3.1"}, "notes": ["A carrier's mass is the harmonic mean over directions.", "The distance to the next band is the least at one k-point, among the states within 0.1 eV of the edge.", "Spin–orbit coupling splits a degenerate valence top, and can make the holes' density-of-states mass lighter.", "In reality an actinide's 5f bands are much changed by spin–orbit coupling and by correlation, which are left out, so the figures for any edge that is made of them are only a rough guide.", "The remaining notes are on the crystal's structure and ground state.", "Few compounds of Pa have been made, so a missing competing phase is likelier than usual.", "The gap in r²SCAN is typically 20 to 30% too narrow, by our tests.", "With spin–orbit coupling a gap in r²SCAN is usually too narrow, so it needn't be nearer the real one than the gap without."], "caution": "Some of these results are doubtful; see the notes after them.", "structure": {"cell": {"a": 5.752, "c": 7.31}, "sites": [["Ac", "1a", 0, 0, 0], ["Ac", "2d", "1/3", "2/3", 0.3181], ["Pa", "1b", 0, 0, 0.5], ["P", "2d", "1/3", "2/3", 0.7805], ["N", "2d", "1/3", "2/3", 0.9983], ["N", "6i", 0.1793, 0.8207, 0.6892]], "relaxed_in": "r²SCAN", "starting_structure": "a calculated one from the Alexandria database"}, "values": {"electron_mass_mₑ": 12, "electron_masses_by_direction_mₑ": {"in the ab plane": 19, "along c": 6.7}, "electron_density_of_states_mass_mₑ": 17, "effective_density_of_conduction_states_at_300_K_per_cm3": 1.7e+21, "conduction_bottom_at": "A", "distance_to_the_next_conduction_band_eV": 0.35, "hole_mass_mₑ": 1.4, "hole_masses_by_direction_mₑ": {"in the ab plane": 1.9, "along c": 0.93}, "hole_density_of_states_mass_mₑ": 2.7, "effective_density_of_valence_states_at_300_K_per_cm3": 1.1e+20, "valence_top_at": "Γ", "distance_to_the_next_valence_band_eV": 0.0}, "ground_state": {"method": "r²SCAN", "program": "dft", "energy_above_hull_meV_per_atom": 0, "magnetic_order": "none"}, "notes_on_the_results": {"notes": ["Two bands meet at the valence top, to within 5 meV.", "With spin–orbit coupling the conduction bottom is at L, so the electrons' masses may differ from these."], "on_the_method": {"known_error": "We have no test on bands as narrow as its electrons', whose masses depend strongly on the functional, and whose real carriers often hop as small polarons."}}, "run_times": {"this_property": ["r²SCAN single point with band energies, 2 runs (14 atoms, 4×4×4 k-mesh): 11 s (bands at 38 k-points) and 12 s (bands at 49 k-points) on 4 vCPUs (AMD EPYC).", "r²SCAN single point with band energies, 4 runs (14 atoms, 4×4×4 k-mesh): from 22 s (bands at 176 k-points) to 41 s (bands at 320 k-points) on 16 vCPUs (Intel Xeon), summing to 1.9 min.", "BoltzTraP2, band interpolation and Boltzmann transport (14 atoms, 4 bands, 426 irreducible k-points): 13 s on 4 vCPUs (AMD EPYC).", "Together these used 33 vCPU-minutes."]}}